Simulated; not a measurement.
{"formula": "KTlPdBr4", "space_group": "Pmmm", "property": "Bader charges", "method": {"name": "r²SCAN+rVV10, with Bader's analysis of the density", "program": "our DFT code", "known_error": "In our tests on over 100 crystals, our DFT code's and VASP's mean charges of an element differed by 0.01 e in the median, and by about 0.3 e at most, in perchlorates, where our DFT code's match a calculation with all the electrons."}, "notes": ["A Bader charge is not an oxidation state: in a salt it's usually smaller, and in an alloy it also counts how the atoms share the space.", "Our own script averages the atoms' charges, and gives any maximum of the density on a bond between two like atoms of a non-metal or metalloid to those atoms.", "The values leave out spin–orbit coupling.", "The remaining notes are on the crystal's structure and ground state.", "In our tests on compounds of Rh, Ir, Pd, Pt or Au with oxygen or a halogen, the gap in r²SCAN+rVV10 was typically 30 to 50% narrower than HSE06's, which may itself be too wide."], "structure": {"cell": {"a": 4.232, "b": 7.354, "c": 7.422}, "sites": [["K", "1a", 0, 0, 0], ["Tl", "1g", 0, 0.5, 0.5], ["Pd", "1f", 0.5, 0.5, 0], ["Br", "4v", 0.5, 0.2631, 0.233]], "relaxed_in": "r²SCAN+rVV10", "starting_structure": "a calculated one from the Open Quantum Materials Database"}, "values": {"mean_charges_e": {"K": 0.85, "Tl": 0.7, "Pd": 0.45, "Br": -0.5}, "mean_basin_volumes_Å3": {"K": 21.1, "Tl": 30.6, "Pd": 22.8, "Br": 35.6}}, "ground_state": {"method": "r²SCAN+rVV10", "program": "our DFT code", "energy_above_hull_meV_per_atom": 7, "magnetic_order": "none"}, "notes_on_the_results": {"notes": ["The basins leave out 6% of the cell, where the density is under 0.001 electrons per bohr³."]}, "run_times": {"this_property": ["Our DFT code, r²SCAN+rVV10 single point with Bader charges (7 atoms, 160 k-points): 17 s on 4 vCPUs (Intel Xeon)."]}}